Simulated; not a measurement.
{"formula": "SrCu2GaSe4", "space_group": "I-42m", "property": "relaxed structure and formation energy", "method": {"name": "r²SCAN", "program": "dft", "known_error": "On compounds other than oxides and halides in our tests, it missed measured formation enthalpies by 0.06 eV per atom and volumes by 1.6% on average. Its competing phases and elements may have used any of our builds. Put on one zero, their energies agreed within 0.13 meV per atom in nine of ten, but about one magnetic run in fifty ended in another state."}, "notes": ["A learned potential took the relaxation's first steps, and DFT finished it. No distortion of lower symmetry was looked for, except any that an order of spins or orbitals brings, so the crystal may be unstable against one.", "The hull is built from a list of measured and predicted phases of these elements, in the same method. Most of those were relaxed by a learned potential and then loosely by DFT, which in a few left the potential's cell as it was.", "In our tests the cohesive energies of 22 transition metals missed by 0.4 eV per atom on average, and a compound carries its elements' errors in proportion.", "The states at the Fermi level are averaged over about 0.1 eV.", "Our list of phases has no other structure of this formula, so none was compared."], "values": {"formation_energy_eV_per_atom": -0.865, "energy_above_hull_meV_per_atom": 76, "cohesive_energy_eV_per_atom": 3.68, "band_gap_eV": 0.0, "states_at_fermi_level_per_eV_per_atom": 0.46, "unenhanced_sommerfeld_coefficient_mJ_per_K2_per_mol_of_atoms": 1.09, "density_g_per_cm3": 5.47, "volume_Å3_per_atom": 22.77, "magnetic_order": "none", "dimensions_of_bonding": 3, "is_polar": false, "nearest_neighbours_Å": {"Ga–Se": 2.41, "Cu–Se": 2.49, "Sr–Se": 3.13}, "neighbours": {"Sr": "8 Se (4 at 3.13 and 4 at 3.28 Å) [SrSe₈ triangular dodecahedron]", "Cu": "4 Se at 2.49 Å [CuSe₄, with angles of 93 and 152°]", "Ga": "4 Se at 2.41 Å [GaSe₄ tetrahedron]", "Se": "1 Ga at 2.41 Å, 2 Cu at 2.49 Å and 2 Sr at 3.13 and 3.28 Å"}, "shortest_distances_of_other_pairs_Å": {"Sr–Cu": 3.92, "Cu–Ga": 3.92}, "lowest_mixture_of_other_formulas": [{"formula": "Cu2GaSe3", "space_group": "Cc", "share_of_atoms": 0.75, "formation_energy_eV_per_atom": -0.463, "structure_is_from": "OQMD"}, {"formula": "SrSe", "space_group": "Fm-3m", "share_of_atoms": 0.25, "formation_energy_eV_per_atom": -2.376, "structure_is_from": "the Materials Project"}], "energy_above_that_mixture_meV_per_atom": 76}, "structure": {"cell": {"a": 6.716, "c": 8.078}, "sites": [["Sr", "2a", 0, 0, 0], ["Cu", "4d", 0, 0.5, 0.25], ["Ga", "2b", 0, 0, 0.5], ["Se", "8i", 0.2054, 0.2054, 0.3258]], "relaxed_in": "r²SCAN", "before_relaxation": {"source": "a calculated one from the Alexandria database", "space_group": "I-42m", "cell": {"a": 6.762, "c": 8.183}, "sites": [["Sr", "2a", 0, 0, 0], ["Cu", "4d", 0, 0.5, 0.25], ["Ga", "2b", 0, 0, 0.5], ["Se", "8i", 0.2059, 0.2059, 0.3246]]}}, "notes_on_the_results": {"notes": ["Through its 8 Se, Sr shares edges with 8 Cu and 2 Ga, and corners with 8 Sr and 4 Ga. Through its 4 Se, Cu shares edges with 4 Sr, and corners with 4 Cu (Cu–Se–Cu 145°) and 4 Ga. Through its 4 Se, Ga shares edges with 2 Sr, and corners with 4 Sr and 8 Cu.", "The formation energy is relative to fcc Sr (ferromagnetic in r²SCAN, unlike the real metal; the moments lower that metal by about 8 meV per Sr atom), fcc Cu, α-Ga and trigonal Se.", "No lower state came from starting with parallel or opposed spins."]}, "run_times": {"relaxation_and_ground_state": ["The learned potential PET-MAD, first guess at the structure, which DFT may not use (8 atoms): 13 s on 4 vCPUs (AMD EPYC).", "r²SCAN single point, 9 runs: from 10 s (8 atoms, 192 k-points, light settings) to 38 s (16 atoms, 96 k-points, spin-polarised, light settings) on 4 vCPUs (AMD EPYC), summing to 3.5 min.", "r²SCAN single point, 2 runs (16 atoms, 96 k-points, spin-polarised, light settings): 17 s each on 16 vCPUs (AMD EPYC).", "r²SCAN relaxation (8 atoms, 192 k-points, 5 steps): 25 s on 4 vCPUs (AMD EPYC).", "r²SCAN single point with band energies (8 atoms, 7×7×7 k-mesh, bands at 114 k-points): 36 s on 4 vCPUs (AMD EPYC).", "Together these used 28 vCPU-minutes."]}}